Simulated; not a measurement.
{"formula": "Bi2MgO4", "space_group": "P4_2/mbc", "property": "dielectric response", "method": {"name": "r²SCAN perturbation theory, at 0 K", "program": "dft", "known_error": "In our tests of r²SCAN on salts of Pb or Bi, without spin–orbit coupling, the static permittivity was typically 17% from the measured one and up to 68% (12 crystals), and no electronic permittivity under 10 was compared with a measurement."}, "notes": ["The indices and the reflectance, at normal incidence, hold well below the gap and above the vibrations, and the polarisability is by Clausius and Mossotti's relation. A single permittivity is a mean over directions, and the single index and the reflectance follow from the mean electronic permittivity. The principal indices are listed lowest first, and the birefringence is their spread.", "Tensors have x along a and y in the plane of a and b, and a Born tensor is that of the atom at its site's listed position, with a row for each direction of the field. An element's sites are numbered in the structure's order.", "The listed frequencies are harmonic, at Γ and transverse, with each degenerate set given once. Stability away from Γ wasn't calculated.", "The remaining notes are on the crystal's structure and ground state.", "With spin–orbit coupling a gap in r²SCAN is usually too narrow, so it needn't be nearer the real one than the gap without."], "caution": "The crystal's structure or ground state is in some doubt; see the notes after the results.", "values": {"static_permittivity": 12.7, "electronic_permittivity": 4.59, "ionic_permittivity": 8.07, "refractive_index": 2.14, "principal_refractive_indices": [2.135, 2.135, 2.157], "birefringence": 0.021, "reflectance_below_the_gap": 0.132, "electronic_polarisability_Å3_per_formula_unit": 14.7, "static_permittivity_tensor": [[10.6, 0, 0], [0, 10.6, 0], [0, 0, 16.8]], "electronic_permittivity_tensor": [[4.56, 0, 0], [0, 4.56, 0], [0, 0, 4.65]], "born_charges_e": [{"site": "Bi", "mean": 3.27, "tensor": [[2.65, -0.64, 0], [-0.78, 3.56, 0], [0, 0, 3.62]]}, {"site": "Mg", "mean": 2.18, "tensor": [[2.26, -0.16, 0], [-0.16, 2.26, 0], [0, 0, 2.02]]}, {"site": "O1", "mean": -2.18, "tensor": [[-1.78, -0.01, 0.58], [-0.01, -1.78, -0.58], [0.95, -0.95, -2.99]]}, {"site": "O2", "mean": -2.18, "tensor": [[-1.48, 0.27, 0], [-0.2, -3.43, 0], [0, 0, -1.64]]}], "infrared_active_frequencies_cm-1": [69, 79, 80, 119, 167, 184, 254, 275, 362, 362, 376, 484, 561, 572, 580, 670], "permittivity_that_each_adds": [1.43, 0.03, 2.83, 0.02, 0.07, 0.0, 0.45, 0.13, 0.64, 0.6, 0.01, 0.95, 0.58, 0.01, 0.29, 0.05], "other_optical_frequencies_cm-1": [29, 41, 46, 53, 85, 87, 87, 92, 93, 104, 122, 131, 137, 137, 143, 168, 182, 225, 278, 279, 286, 290, 313, 345, 349, 362, 364, 389, 390, 393, 404, 456, 485, 487, 510, 522, 556, 558, 559, 590, 622, 662, 664, 703], "highest_polar_longitudinal_frequency_cm-1": 686}, "structure": {"cell": {"a": 8.553, "c": 6.183}, "sites": [["Bi", "8h", 0.1612, 0.1697, 0], ["Mg", "4d", 0, 0.5, 0.25], ["O", "8g", 0.173, 0.673, 0.25], ["O", "8h", 0.1392, 0.4085, 0]], "relaxed_in": "r²SCAN", "starting_structure": "a guess, made by putting other elements into another crystal's structure, and relaxing or resizing it with learned potentials"}, "ground_state": {"method": "r²SCAN", "program": "dft", "energy_above_hull_meV_per_atom": 10, "magnetic_order": "none"}, "notes_on_the_results": {"notes": ["Of the 8.07 that the ions add to the mean permittivity, 2.83 comes from the vibration at 80 cm⁻¹ (kinetic energy 79% O and 11% Mg), 1.43 from that at 69 cm⁻¹ (87% Bi and 12% O) and 0.95 from that at 484 cm⁻¹ (87% O). The polar vibrations' mean frequency, weighted by what each adds and taken over inverse squares, is 102 cm⁻¹.", "The lowest optical vibration's kinetic energy is 75% Bi and 24% O, and the highest one's 96% O.", "The structure's symmetry forbids piezoelectricity.", "The remaining notes are on the crystal's structure and ground state.", "Learned potentials relaxed some other structures of this formula and put them higher, and DFT didn't calculate them, so one may still be lower.", "Without spin–orbit coupling, a wide gap in r²SCAN of an oxide of Bi is typically within about 10% of the measured edge of absorption."]}, "run_times": {"this_property": ["r²SCAN DFPT Γ-point phonons, permittivity and Born charges with their ground state (28 atoms, 54 k-points, further k-points of its own for the field's response): 85 s on 16 vCPUs (AMD EPYC)."]}}